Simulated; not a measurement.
{"formula": "SeS2", "space_group": "P1", "property": "point defect", "of": {"defect": "Se vacancy", "site_is_one_of": [["Se", "1a", 0, 0, 0], ["Se", "1a", 0.0176, 0.0066, 0.3744]]}, "method": {"name": "r²SCAN+rVV10 supercell at one k-point, searched from several starting structures in PBEsol, corrected for its size, and set against HSE06's band edges", "program": "VASP 6.6.1, with our DFT code for the band edges and the permittivity, and pydefect 0.10.1 for the correction"}, "notes": ["Charges from +2 to −4 were calculated, in a supercell of 48 atoms whose images lie 11.1 Å apart. There, at one mean-value k-point, away from Γ, VASP relaxed 17 defect structures with PBEsol, and then, with r²SCAN+rVV10, the best at each charge that the defect held. A relaxation stops, often at its first step in the second functional, once it is predicted to gain under 4 meV more in the first or 8 meV in the second, and that gain is counted. One that runs out of steps may have up to 50 meV left. The size correction (after Kumagai and Oba) uses a static permittivity of 4.3 to 6.1 by axis.", "Only the nearest neighbours are listed, so longer bonds may be left out.", "The remaining notes are on the crystal's structure and ground state.", "The gap in r²SCAN+rVV10 is typically 20 to 30% too narrow, by our tests."], "caution": "Some of these results are doubtful; see the notes after them.", "structure": {"cell": {"a": 4.532, "b": 6.285, "c": 6.257, "alpha": 78.89, "beta": 88.56, "gamma": 69.65}, "sites": [["Se", "1a", 0, 0, 0], ["Se", "1a", 0.0176, 0.0066, 0.3744], ["S", "1a", 0.1636, 0.3077, 0.3815], ["S", "1a", 0.5703, 0.2996, 0.8747], ["S", "1a", 0.7155, 0.5695, 0.7451], ["S", "1a", 0.752, 0.5701, 0.4123]], "relaxed_in": "r²SCAN+rVV10", "starting_structure": "a calculated one from the Alexandria database"}, "values": {"stable_charges": null, "transition_levels": null, "formation_energy_with_fermi_level_at_valence_band_top_eV": null, "formation_energy_with_fermi_level_in_mid_gap_eV": null}, "ground_state": {"method": "r²SCAN+rVV10", "program": "our DFT code", "energy_above_hull_meV_per_atom": 45, "magnetic_order": "none"}, "notes_on_the_results": {"notes": ["The band edges are HSE06's, by our DFT code, 2.4 eV apart. Aligned by the mean electrostatic potential, HSE06's valence-band top lies 0.36 eV below r²SCAN+rVV10's, and its conduction-band bottom 0.34 eV above r²SCAN+rVV10's, whose gap is 1.74 eV with the supercell's settings. Unless it is said below, a deep level stays put while those edges move, so its depth changes by that edge's shift.", "The defect's levels aren't settled, since at a charge of −1, −2 and −4 the whole cell rearranged. Started from the same rearrangement, the perfect supercell falls by 0.17 eV in PBEsol, so at the search's rough settings the crystal itself isn't stable.", "The study goes on without counting those runs of the defect, so none of the numbers below is settled. That leaves no calculated state at a charge of −1, −2 and −4, though one there may be stable. It may lie far lower, so any formation energy below may be far too high, and any charge beyond those that were calculated is a guess. The states that are counted give no level in the gap.", "At a charge of 0, one Se atom nearby moves 1.5 Å, to lie between two empty sites, and then has 2 S at 2.23 to 2.26 Å.", "Formation energy, not settled: 0.31 eV with the Fermi level in mid-gap (0.31 eV at the valence-band top and 0.31 eV at the conduction-band bottom), under the conditions of growth that favour the defect most, with a chemical potential, counted from the element at 0 K, of 0.00 eV for Se, in equilibrium with elemental Se. These energies put the crystal 45 meV per atom above its competing phases of other formulas, so it is taken as level with them, which narrows the chemical potentials' range or fixes them.", "At a charge of +2, 0, −1, −2 and −4 at least one starting structure didn't settle, or rearranged the whole cell, and is left out. It didn't settle on every site, so a lower one may have been missed. At the higher charges, the vacancy's holes can bond the anions around it in many ways. So further starting structures brought those anions together, or moved one towards the empty site. The most promising new structures, if any, were also relaxed in r²SCAN+rVV10, and count where it finds them clearly lower. A still lower one isn't ruled out.", "These further numbers aren't settled. States at a charge of −1, −2 and −4 aren't counted, since the whole cell rearranged. If they are counted, then by r²SCAN+rVV10's own states, at 0, −1, −2 and −4, (0/−2) lies 0.24 eV below the conduction-band bottom, the uncounted state at a charge of −1 misses being stable by 0.03 eV and the uncounted state at a charge of −4 misses being stable by 0.32 eV. A rearranged cell's energy may include the 0.17 eV that the perfect supercell gains too."], "on_the_method": {"known_error": "This sort of defect wasn't checked systematically, but donors' levels deeper than 0.1 eV were 0.4 eV from measured ones on average, and anion vacancies' 0.6 eV; formation energies were 0.5 eV off for Schottky and Frenkel pairs, nearly all in halides, and a like calculation of neutral oxygen vacancies was 0.8 eV off."}}, "run_times": {"this_property": ["Our DFT code, r²SCAN single point, 2 runs (6 atoms): 8 s (60 k-points) and 18 s (240 k-points) on 4 vCPUs (AMD EPYC).", "Our DFT code, r²SCAN single point with band energies (6 atoms, 60 k-points, bands at 214 k-points): 9 s on 16 vCPUs (AMD EPYC).", "Our DFT code, r²SCAN single point with band energies, 2 runs (6 atoms, 60 k-points): 6 s (bands at 15 k-points) and 12 s (bands at 75 k-points) on 4 vCPUs (AMD EPYC).", "Our DFT code, HSE06 single point with band energies (6 atoms, 60 k-points, bands at 6 k-points): 63 s on 16 vCPUs (AMD EPYC).", "Our DFT code, r²SCAN single point with band energies (6 atoms, 112 k-points, bands at 4 k-points): 12 s on 4 vCPUs (AMD EPYC).", "Our DFT code, r²SCAN DFPT Γ-point phonons, permittivity and Born charges with their ground state (6 atoms, 96 k-points, further k-points of its own for the field's response): 28 s on 16 vCPUs (AMD EPYC).", "pydefect, finite-size charge corrections, 18 runs: 2 to 3 s each on 4 vCPUs, summing to 37 s.", "Its runs, timed or not, include those on the perfect crystal, and any on an element, but not those behind its hull of competing phases."]}}